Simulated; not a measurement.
{"formula": "Ni(N2H5)2(SO4)2", "space_group": "P-1", "property": "magnetic ground state among collinear orders", "method": {"name": "r²SCAN+U+rVV10 (U = 2.4 eV on Ni)", "program": "dft", "known_error": "On oxides and halides with a U in our tests, it told rightly whether a magnet has a net moment or is an antiferromagnet in 158 of 184, missed measured ordered moments by 0.3 μB on average, and gave an order to 10 of 11 that really have none. Its competing phases and elements may have used one too. Put on one zero, their energies agreed within 0.13 meV per atom in nine of ten, but about one magnetic run in fifty ended in another state."}, "notes": ["The moments are spins alone, and a site's is that within a sphere whose radius is about 0.4 of its atom's shortest bond.", "In our tests on oxides of divalent Mn or Ni, the gap in r²SCAN with a U was mostly too narrow, by up to 1.8 eV."], "caution": "Some of these results are doubtful; see the notes after them.", "values": {"magnetic_order": "antiferromagnetic", "kind_of_order_is_decided_in_this_method": true, "net_moment_μB_per_formula_unit": 0.0, "site_moments_μB": {"Ni": [1.72, -1.72]}, "list_of_orders": [{"order": "the ground state's order (spins opposed in all of the Ni–Ni pairs at 5.23 Å, all at 5.77 Å and all at 7.22 Å)", "energy_meV_per_magnetic_atom": -1.8}, {"order": "spins opposed in all of the Ni–Ni pairs at 5.23 Å, none at 5.77 Å and all at 7.22 Å", "energy_meV_per_magnetic_atom": -1.8}, {"order": "spins opposed in all of the Ni–Ni pairs at 5.23 Å, all at 5.77 Å and none at 7.22 Å", "energy_meV_per_magnetic_atom": -1.7}, {"order": "spins opposed in all of the Ni–Ni pairs at 5.23 Å, none at 5.77 Å and none at 7.22 Å", "energy_meV_per_magnetic_atom": -1.7}, {"order": "parallel spins", "energy_meV_per_magnetic_atom": 0}]}, "structure": {"cell": {"a": 5.234, "b": 5.774, "c": 7.217, "alpha": 89.65, "beta": 105.53, "gamma": 99.59}, "sites": [["Ni", "1a", 0, 0, 0], ["N", "2i", 0.0721, 0.8394, 0.2624], ["N", "2i", 0.2286, 0.6535, 0.2815], ["H", "2i", 0.1093, 0.2366, 0.7182], ["H", "2i", 0.1668, 0.951, 0.3788], ["H", "2i", 0.1166, 0.5112, 0.1932], ["H", "2i", 0.2766, 0.6019, 0.4238], ["H", "2i", 0.402, 0.7144, 0.2437], ["S", "2i", 0.3667, 0.7608, 0.7884], ["O", "2i", 0.1487, 0.7374, 0.8903], ["O", "2i", 0.3143, 0.5457, 0.6632], ["O", "2i", 0.359, 0.97, 0.6713], ["O", "2i", 0.3709, 0.226, 0.0658]], "relaxed_in": "r²SCAN+U+rVV10 (U = 2.4 eV on Ni)", "starting_structure": "a measured one from the Crystallography Open Database"}, "ground_state": {"method": "r²SCAN+U+rVV10", "program": "dft", "energy_above_hull_meV_per_atom": 85}, "notes_on_the_results": {"notes": ["By their coarse meshes of k-points, the list's energies can be several meV off.", "One compound that might be among its lowest competing phases, Ni₉S₈ (from the Materials Project, space group C222, with 34 atoms in its primitive cell), went uncalculated, so the energy above the hull may be too low.", "Spins are opposed in all of the Ni–Ni pairs at 5.23 Å and in all at 5.77 Å. The spins form alternating (−1 1 1) layers, 3.9 Å apart.", "This is the lowest state found from nine collinear starts. The list's distances and energies, per Ni, are from rougher runs with fewer k-points, on the structure relaxed from parallel spins. With the full k-points, and relaxed only where that promised a gain, this state lies 1.8 meV per Ni below parallel spins. Relaxing this order promised next to no gain, so its structure is the one to which the parallel start relaxed. The list leaves out further states, from −0.2 up."]}}